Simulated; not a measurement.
{"step": "Al(CH3)3Cl* + MoCl4* → Al(CH3)2Cl* + Mo(CH3)Cl4*", "face": "Mo(321)", "about": "Part of a network of reactions for the thermal atomic layer deposition of Mo on itself. The slab was cut from the crystal at rev-vdW-DF2's lattice (a = 3.149 Å), and is 8.2 Å thick, with its lowest 45% of atoms held. It has narrow (110) terraces, between close-packed steps. In rev-vdW-DF2's tests of this slab with Cl, CO and an adatom, a finer k-mesh than the energies' moved an energy of adsorption by up to 0.02 eV (0.9%), a wider cell (where the site was the same) by 0.010 eV (0.5%), and more held layers by 0.007 eV (0.4%), where the percentages are of those energies' mean size.", "method": "Plane-wave PAW DFT in our DFT code. rev-vdW-DF2 made the structures and vibrations, from starts that learned potentials proposed, and r²SCAN+rVV10, optB88-vdW and RPBE are single points on those structures. optB88-vdW is close kin to rev-vdW-DF2, so their agreement shows little, and RPBE has no dispersion, so it binds large fragments too weakly. A star marks what is adsorbed. Each fragment is alone in its cell on a clean face, where a film that grows is crowded and rough. Energies are electronic, with no zero-point energy unless they say so. The slab is Mo99, with its lowest 45 atoms held, in a cell of 1.67 nm² by 27.5 Å, with a dipole correction. Its k-mesh is 2×2 shifted for structures and 2×2 shifted for energies, which are extrapolated from a Gaussian smearing of 0.2 eV. Each energy had a search for lower electronic states. rev-vdW-DF2's also tested for a magnet, and the other methods have spin only where it found one. Wavenumbers are with the slab held still, so by the reduced mass the stretch of a bond to one of its atoms is too low, by up to about half where that atom is much the lighter. Reactants and products are each at their lowest found, and apart, from runs that aren't among those timed here. For a metal complex that any cycle doses, a whole silane, H2, O2, O3 and N2O, that is only among the forms in which it lands from the gas. Atoms count as bonded within 1.22 times the sum of their covalent radii plus 0.1 Å, and hollows of different stacking aren't told apart.", "search": "The learned potential PET-MAD began 36 scans and 80 guesses with the bonds half made, and refined the lowest. Another learned potential climbed from 32 copies of the lowest tops. DFT tried 3 of the lowest paths, and a lower one may exist. Moves between sites and conformers are taken to be faster than the step. One calculator jumped between all these structures, which is the likely cause of any warning on its trajectory's energy.", "known_errors": ["Against 15 barriers of small molecules on Ru, Rh, Ir and NiAl, derived from measurements (three are those of functionals that match molecular beams, one of them RPBE), the mean absolute error was 0.41 eV (46% of the mean size) in rev-vdW-DF2, 0.50 (55%) in r²SCAN+rVV10, 0.35 (39%) in optB88-vdW and 0.16 (18%) in RPBE. On average rev-vdW-DF2 put the 7 from the gas 0.56 eV (77%) too low, the 5 splittings on the surface 0.29 eV (31%) too low and the 3 recombinations 0.28 eV (22%) too high. In rev-vdW-DF2, 29 differences between them of over 0.2 eV (0.87 on average) were 58% off, and 86% had the right sign. So rev-vdW-DF2 missed our pass mark (0.2 eV and 25%, with differences under 50% off and 85% right in sign). RPBE met it. Trends between faces are barely tested. No measured case had a halogen, a precursor or a large ligand, or was on Mo or a silicide.", "In all 26 whole reactions that were checked against tabulated enthalpies (of metal halides, carbonyls and RuO₄), all four methods put the way from the gaseous precursor to the film too far uphill, by a mean 1.6 to 1.9 eV a molecule (47% to 57% of the mean size). Their spread doesn't show this error, and how it's shared among the steps is unknown.", "A random 162 steps were searched again on PET-MAD alone, about three times as hard and from another seed. In rev-vdW-DF2 its top was over 0.1 eV lower (about 14% of a typical barrier) in 24, and that much higher in 11. Only 10 of the lower ones were converged saddles that lead to the products, and those were at most 0.5 eV lower.", "As a test of the program alone, VASP made r²SCAN+rVV10 single points on the same structures for 1099 steps of smaller fragments without spin. Its barriers differed from our DFT code's by a mean 0.004 eV (0.6% of their mean size), and by at most 0.03."], "outcome": "On the lowest proposed path DFT couldn't converge this step's saddle, so the barrier is only an estimate, which may be too high or too low. The top is no stationary point: DFT relaxed it with its reacting coordinates held where PET-MAD's path was highest, and with springs on any other bond within the adsorbate that was about to part. ", "reaction_energy_eV": {"rev-vdW-DF2": -0.29, "r²SCAN+rVV10": -0.17, "optB88-vdW": -0.28, "RPBE": -0.45, "range": "0.28 eV, 94% of their mean size (0.12 eV without RPBE)", "signs": "agree"}, "in_rev-vdW-DF2": {"apart": {"Al(CH3)3Cl*": "Al to 3 Mo; C to 2 Mo; C to 1 Mo; Cl to 2 Mo", "MoCl4*": "Mo to 4 Mo; Cl to 2 Mo (×3); Cl to 1 Mo", "Al(CH3)2Cl*": "Al to 5 Mo; C to 1 Mo; Cl to 2 Mo", "Mo(CH3)Cl4*": "Mo to 4 Mo; Cl to 2 Mo; Cl to 1 Mo (×3)"}, "at_the_top": {"bonds_to_the_slab_Å": {"Al1–Mo(s)": [2.78, 2.87, 2.96], "C2–Mo(s)": [2.38, 2.41, 2.46], "H4–Mo(s)": [2.03], "C6–Mo(s)": [2.46], "Cl14–Mo(s)": [2.58, 2.69], "Mo15–Mo(s)": [2.44, 2.51, 2.63], "Cl16–Mo(s)": [2.56, 2.64], "Cl17–Mo(s)": [2.56, 2.62], "Cl18–Mo(s)": [2.47, 2.51], "Cl19–Mo(s)": [2.48, 2.65]}, "own_bonds_Å": {"C2–H4": 1.17, "Al1–C6": 2.13, "Al1–C10": 1.97, "Al1–Cl14": 2.32, "H4–Mo15": 2.0, "Mo15–Cl16": 2.85, "Mo15–Cl17": 2.85, "Mo15–Cl18": 2.88, "Mo15–Cl19": 2.63}, "bader_charge_e": -2.83, "bader_charges_e": {"Al1": 1.69, "C2": -0.58, "C6": -0.68, "C10": -0.69, "Cl14": -0.75, "Mo15": 0.61, "Cl16": -0.62, "Cl17": -0.61, "Cl18": -0.59, "Cl19": -0.59}, "work_function_eV": {"clean": 4.46, "with_it": 4.3}, "d_band_centre_of_the_bonded_atoms_when_clean_eV": -0.19, "largest_move_of_a_slab_atom_Å": 0.24, "wavenumbers_cm-1": "78i 62i 47 53 66 71 90 98 100 109 117 128 137 143 155 163 169 179 196 201 202 212 230 244 253 271 285 295 301 323 393 446 480 501 615 628 649 669 778 1113 1164 1172 1189 1332 1340 1385 1399 1404 2010 2658 2794 2908 2919 2926 2994 3001 3020"}}, "notes": ["Whatever has over nine atoms other than H is in a wider cell than the rest. Each energy is taken against its own cell's clean slab.", "Past the top further bonds part, to give Mo(CH3)Cl3* + Al(CH3)* + CH3* + 2 Cl*, so the path doesn't end at the equation's products, and any backward rate follows only from detailed balance."], "run_times": ["a search for a fragment's poses with the learned potential PET-MAD (113 atoms): 1,173 s on 16 vCPUs (Intel Xeon).", "a search for a step's saddles with the learned potential PET-MAD (118 atoms): 5,734 s on 16 vCPUs (Intel Xeon).", "rev-vdW-DF2 search for a saddle and its ends in our DFT code, with the learned potential PET-MAD choosing the steps (118 atoms): 18,586 s on 16 vCPUs (Intel Xeon).", "rev-vdW-DF2 relaxation of a slab in our DFT code (99 atoms): 82 s on 16 vCPUs (AMD EPYC).", "rev-vdW-DF2 single point on a slab in our DFT code, with a search for lower electronic states, 3 runs (99 to 118 atoms): 55 to 888 s each on 16 vCPUs (AMD EPYC).", "r²SCAN+rVV10 single point on a slab in our DFT code, with a search for lower electronic states, 2 runs (99 to 118 atoms): 239 to 481 s each on 16 vCPUs (AMD EPYC).", "optB88-vdW single point on a slab in our DFT code, with a search for lower electronic states, 2 runs (99 to 118 atoms): 105 to 122 s each on 16 vCPUs (AMD EPYC).", "RPBE single point on a slab in our DFT code, with a search for lower electronic states, 2 runs (99 to 118 atoms): 40 to 111 s each on 16 vCPUs (AMD EPYC, Intel Xeon).", "searches for saddles and their ends with a learned potential, and not DFT (118 atoms): 67 s on one shared H100.", "rev-vdW-DF2 force constants of an adsorbate by finite differences in our DFT code, 4 runs (118 atoms): 984 to 3,183 s each on 16 vCPUs (AMD EPYC, Intel Xeon)."]}